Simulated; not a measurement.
{"material": "amorphous Sn₅₇Zn₄₃ oxide", "family": "amorphous oxide semiconductors", "design": {"base": "Sn", "second": "Zn", "second_percent": 43, "third": null, "third_percent": 0, "fourth": null, "fourth_percent": 0}, "nominal_atomic_percent": {"O": 61.09, "Sn": 22.18, "Zn": 16.73}, "method": "One cell of this glass, which learned potentials quenched from the melt and DFT then relaxed. One cell's values scatter about the glass's. Springs kept the hot anions from pairing. So fast a quench leaves more disorder than a real glass has, and the composition may really crystallise or unmix. VASP then calculated the cells in r²SCAN+rVV10 at one k-point, without spin. A cell counts as relaxed if no force is over 0.15 eV/Å. A learned potential proposes how the ions follow a strain or a field, and directions in which it slides are pinned. That can leave one cell's modulus a fifth too high. The moduli are Voigt's averages, an upper bound. Neighbours are counted within 1.32 times the cation's usual distance to its three nearest anions, and their means are over the cations. The mean bond length averages each kind of bond's median. The formation energy is from the elements' crystals and molecules, whose runs had their own cutoff and k-meshes, with no correction. The electrons' responses are plain r²SCAN's. The spectrum is of independent electrons on a finer mesh, with the empty bands raised by HSE06's shift. Tauc's line is fitted where α is 30,000 to 200,000 per cm, and no gap is given where it ends well below the cells' lowest transitions. The index is at 633 nm, from ε∞ in a finite field, with that spectrum's dispersion.", "check_against_measurements": {"summary": "Against measurements on dense films and bulk glasses of oxides and oxynitrides, this method's mean error, and its root-mean-square error in a change, were: density 1% low and 5% (45 cases); Young's modulus 18% low and 21% (29 cases); index 1% high and 3% (34 cases); dielectric constant κ 3% low and 37% (76 cases); Tauc gap 13% low and 23% (31 cases, and 1 with no value). Over amorphous materials of all sorts, they were 1% high and 2% for 50 bond lengths, and 1% high and 13% for 53 coordination numbers. No formation energy or thermal conductivity was compared.", "properties": {"density": {"bar": "met", "least_change_taken_as_resolved": "12%"}, "Young's modulus": {"bar": "missed, with an error in a change of 21% (23% among films), against a bar of 11% and 64% for predicting no change", "least_change_taken_as_resolved": "26%"}, "refractive index": {"bar": "missed, with an error in a change of 4.1% among films, against a bar of 3.5% and 19% for predicting no change", "least_change_taken_as_resolved": "7%"}, "dielectric constant κ": {"bar": "missed, with an error in a change of 37% (45% among films), against a bar of 15% and 90% for predicting no change", "least_change_taken_as_resolved": "57%"}, "mean bond length": {"bar": "missed, with an error in a change of 2.7% among films, against a bar of 2% and 22% for predicting no change", "least_change_taken_as_resolved": "4%"}, "mean coordination number": {"bar": "missed, with an error in a change of 13% (15% among films), against a bar of 10% and 69% for predicting no change", "least_change_taken_as_resolved": "17%"}}}, "atoms_in_the_cell": {"O": 61, "Sn": 22, "Zn": 17}, "density_g_per_cm3": 6.293, "youngs_modulus_gpa": 129.958, "mean_coordination": 5.308, "mean_bond_length_angstrom": 2.046, "formation_energy_ev_per_atom": -1.699, "bulk_modulus_gpa": 120.118, "shear_modulus_gpa": 49.239, "failures": [], "structure_from_the_learned_potential": {"cubic_cell_side_angstrom": 10.746, "positions_angstrom": {"O": [[3.438, 2.697, 5.337], [4.517, 4.712, 7.997], [3.083, 1.247, 7.536], [10.358, 6.831, 6.667], [9.605, 9.506, 6.986], [5.369, 2.195, 9.119], [0.535, 4.256, 3.914], [10.565, 4.675, 9.317], [8.583, 4.725, 4.608], [3.526, 7.142, 10.594], [6.441, 4.38, 2.941], [1.81, 3.609, 7.612], [7.293, 0.19, 3.425], [1.187, 9.775, 10.078], [8.877, 2.285, 3.722], [0.769, 7.148, 4.205], [9.065, 4.572, 1.531], [0.474, 7.193, 10.039], [6.29, 8.261, 0.296], [1.419, 6.297, 1.552], [3.396, 9.474, 0.921], [2.439, 5.234, 5.356], [1.189, 1.451, 5.06], [4.878, 1.98, 2.843], [10.437, 9.904, 4.137], [8.138, 7.279, 8.44], [5.137, 5.367, 5.074], [6.711, 10.178, 8.483], [0.728, 3.753, 1.105], [5.312, 7.136, 8.045], [8.746, 9.383, 1.959], [5.179, 9.588, 3.112], [7.445, 4.742, 9.724], [5.389, 5.391, 0.583], [4.912, 10.713, 5.932], [3.482, 7.183, 2.985], [10.233, 3.398, 6.509], [7.247, 6.41, 6.192], [6.514, 7.222, 2.775], [2.236, 6.858, 7.56], [3.949, 9.716, 8.693], [1.835, 9.835, 6.52], [8.216, 1.128, 6.382], [9.563, 7.099, 1.302], [2.898, 10.402, 3.819], [5.836, 0.144, 0.945], [6.938, 9.056, 6.021], [7.286, 2.573, 0.993], [7.303, 3.906, 7.283], [6.441, 2.578, 4.823], [8.936, 9.93, 9.887], [10.559, 1.217, 1.971], [3.293, 4.269, 2.783], [3.138, 3.879, 10.236], [0.71, 9.118, 1.802], [4.066, 8.014, 5.904], [1.523, 1.737, 9.605], [8.79, 7.399, 4.393], [8.932, 2.055, 9.047], [2.491, 1.319, 1.629], [0.097, 0.822, 7.738]], "Sn": [[7.099, 4.557, 0.945], [2.115, 5.803, 3.375], [10.206, 3.159, 2.497], [8.571, 7.913, 6.486], [1.436, 3.404, 5.619], [0.063, 2.804, 8.519], [6.773, 9.219, 2.026], [1.927, 10.625, 8.456], [4.096, 0.213, 2.076], [8.813, 0.207, 8.168], [4.708, 3.639, 4.097], [8.284, 3.068, 5.747], [5.268, 9.129, 7.193], [3.551, 2.918, 8.576], [10.609, 5.536, 0.446], [7.035, 5.997, 4.243], [6.853, 5.734, 8.065], [3.086, 0.662, 5.571], [1.942, 8.1, 0.546], [10.091, 8.149, 3.007], [3.866, 6.132, 6.65], [6.901, 2.067, 2.85]], "Zn": [[10.14, 5.775, 5.041], [2.656, 3.232, 1.208], [0.014, 10.73, 5.886], [1.312, 7.915, 6.178], [9.208, 0.251, 3.071], [4.085, 5.497, 9.888], [1.162, 0.066, 3.051], [4.837, 6.757, 1.728], [7.499, 8.631, 9.629], [4.582, 8.743, 10.252], [5.745, 0.491, 9.827], [0.586, 6.184, 8.298], [3.936, 8.617, 4.13], [7.181, 2.906, 8.988], [0.997, 0.745, 0.442], [9.959, 8.679, 0.077], [6.79, 0.173, 5.34]]}}, "structure_relaxed_by_dft": {"cubic_cell_side_angstrom": 10.743, "positions_angstrom": {"O": [[3.439, 2.691, 5.342], [4.524, 4.725, 7.977], [3.08, 1.247, 7.533], [10.347, 6.826, 6.663], [9.616, 9.503, 6.998], [5.367, 2.175, 9.068], [0.532, 4.254, 3.91], [10.561, 4.682, 9.317], [8.565, 4.731, 4.619], [3.485, 7.126, 10.532], [6.44, 4.371, 2.95], [1.817, 3.607, 7.605], [7.288, 0.204, 3.399], [1.228, 9.764, 10.07], [8.877, 2.297, 3.716], [0.77, 7.146, 4.211], [9.061, 4.546, 1.517], [0.453, 7.199, 10.051], [6.314, 8.229, 0.293], [1.425, 6.296, 1.552], [3.423, 9.414, 0.953], [2.439, 5.23, 5.355], [1.186, 1.456, 5.048], [4.875, 1.967, 2.849], [10.43, 9.908, 4.131], [8.146, 7.273, 8.439], [5.128, 5.364, 5.074], [6.754, 10.185, 8.458], [0.743, 3.758, 1.104], [5.317, 7.158, 8.074], [8.741, 9.371, 1.953], [5.189, 9.584, 3.123], [7.431, 4.756, 9.729], [5.368, 5.384, 0.608], [4.918, 10.715, 5.93], [3.475, 7.172, 3.003], [10.236, 3.418, 6.506], [7.214, 6.43, 6.199], [6.517, 7.22, 2.78], [2.224, 6.874, 7.55], [4.047, 9.795, 8.735], [1.847, 9.836, 6.524], [8.251, 1.126, 6.362], [9.55, 7.064, 1.348], [2.9, 10.396, 3.82], [5.805, 0.125, 0.898], [6.959, 9.07, 6.005], [7.254, 2.578, 0.976], [7.312, 3.909, 7.295], [6.437, 2.567, 4.839], [8.967, 9.931, 9.884], [10.558, 1.21, 1.962], [3.28, 4.248, 2.797], [3.168, 3.84, 10.228], [0.697, 9.108, 1.797], [4.096, 8.019, 5.91], [1.498, 1.741, 9.61], [8.781, 7.404, 4.404], [8.932, 2.063, 9.049], [2.494, 1.295, 1.615], [0.097, 0.839, 7.723]], "Sn": [[7.095, 4.568, 0.949], [2.106, 5.792, 3.374], [10.214, 3.153, 2.487], [8.575, 7.914, 6.487], [1.438, 3.405, 5.617], [0.06, 2.818, 8.518], [6.766, 9.222, 2.01], [1.902, 10.648, 8.448], [4.101, 0.198, 2.072], [8.806, 0.214, 8.171], [4.707, 3.632, 4.101], [8.281, 3.071, 5.755], [5.302, 9.132, 7.187], [3.569, 2.933, 8.538], [10.608, 5.535, 0.453], [7.022, 6.002, 4.255], [6.848, 5.738, 8.064], [3.085, 0.656, 5.571], [1.941, 8.096, 0.546], [10.085, 8.145, 3.025], [3.855, 6.148, 6.646], [6.9, 2.088, 2.848]], "Zn": [[10.141, 5.755, 5.049], [2.669, 3.213, 1.206], [10.725, 0.005, 5.872], [1.288, 7.928, 6.168], [9.2, 0.257, 3.052], [4.083, 5.48, 9.897], [1.168, 0.071, 3.047], [4.833, 6.752, 1.759], [7.512, 8.643, 9.621], [4.598, 8.674, 10.241], [5.597, 0.421, 9.743], [0.566, 6.211, 8.302], [3.926, 8.617, 4.134], [7.172, 2.895, 9.015], [0.988, 0.733, 0.438], [9.936, 8.679, 0.128], [6.791, 0.202, 5.327]]}}, "run_times": ["melt and quench on the learned potential PET-MAD-S 1.6 (with VASP's single points, to correct its pressure), 6 runs (98 to 100 atoms): 2,099 to 5,688 s each on 16 vCPUs (AMD EPYC, Intel Xeon).", "r²SCAN+rVV10 relaxation in VASP, 6 runs (98 to 100 atoms): 656 to 1,995 s each on 16 vCPUs (AMD EPYC, Intel Xeon).", "r²SCAN response to a field in VASP, 4 runs (98 to 100 atoms): 3,081 to 4,113 s each on 16 vCPUs (AMD EPYC).", "r²SCAN+rVV10 force constants in VASP, 4 runs (98 to 100 atoms): 1,303 to 2,403 s each on 16 vCPUs (AMD EPYC, Intel Xeon).", "r²SCAN+rVV10 elastic constants in VASP, 6 runs (98 to 100 atoms): 2,183 to 3,988 s each on 16 vCPUs (AMD EPYC).", "HSE06 levels in VASP, 4 runs (98 to 100 atoms): 219 to 279 s each on 16 vCPUs (AMD EPYC, Intel Xeon).", "r²SCAN optical spectrum in VASP, 4 runs (98 to 100 atoms): 1,275 to 2,130 s each on 16 vCPUs (AMD EPYC)."]}